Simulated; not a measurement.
{"material": "amorphous Si₀.₈Ta₀.₂O₁.₂₈N₀.₅₅ on GaN", "family": "amorphous insulators on GaN and silicon carbide", "design": {"channel": "GaN", "host": "Si", "guest": "Ta", "share": 0.2, "nitrogen": 0.3}, "what": "one cell of amorphous Si₀.₈Ta₀.₂O₁.₂₈N₀.₅₅", "formula": "Ta8N22O51Si32", "method": "Quenched from the melt with the learned potential PET-MAD, which also gave the vibrations, and relaxed with its cell in r²SCAN (our DFT code). The gap with vibrations is from one snapshot, so its difference from the gap at rest is noisy. A gap is at Γ. It passes over one filled level for every 20 anions, and up to as many empty ones that are spread over fewer than ten atoms. The optical permittivity is from r²SCAN in VASP.", "check_against_measurements": {"summary": "Barriers for holes were compared with 18 photoemission values from three groups, mostly of simple oxides on GaN. A change of insulator within one group's values was 0.63 eV off, against 1.03 eV for predicting no change, but among the metal oxides alone it was hardly better than predicting no change. Barriers for electrons failed the same check (1.6 eV off, no better than no change), and oxynitrides, the interface's own dipole and the other properties are unchecked.", "properties": {"barrier for holes": {"bar": "missed, with an error in a change of 0.63 eV, where 0.5 was allowed and predicting no change gives 1.03", "least_change_taken_as_resolved": "0.65 eV"}}, "failed": {"barrier for electrons": "an error in a change of 1.63 eV, against a bar of 0.50 and 1.60 for predicting no change"}}, "known_limit": "Against 12 measured cases on GaN and SiC, ten of this method's conduction edges were within about 0.8 eV, as often high as low. MgO's was about 3 eV too low, and that of an oxide of Al and Ti 1.5 eV too high. So a change in the barrier for electrons between insulators was no better than predicting none.", "caveats": ["By our own rule, a cell is partly crystallised if its cations' strongest Bragg peak is over half a perfect crystal's. Glassy ones have 0.15 to 0.4 of it, and some lie between.", "The hybrid's gaps of these glasses can miss those of real films by about 2 eV either way. Silica's is 9.9 eV against a measured 8.9 (Afanas'ev and Stesmans, 2000), and MgO's barriers on GaN are 2.3 eV for holes and 0.1 for electrons, against a measured 1.2 and 2.8 (Supardan and colleagues, 2019)."], "quench_ps": 14.1, "partly_crystallised": false, "density_g_cm3": 3.525, "optical_permittivity_zz": 2.908, "gap_ev": {"r2scan": 3.188, "hse06": 4.118, "dielectric_dependent_pbe0": 5.91, "dielectric_dependent_pbe0_with_vibrations": 5.839}, "cations": {"Si": {"anions_around": 3.906, "median_bond_angstrom": 1.64}, "Ta": {"anions_around": 5.5, "median_bond_angstrom": 1.955}}, "largest_force_left_ev_angstrom": 0.028, "structure_from_learned_potential": {"lattice_angstrom": [[11.773, 0.0, 0.0], [0.0, 11.773, 0.0], [0.0, 0.0, 11.773]], "sites_fractional": [["Si", 0.8172, 0.468, 0.4292], ["O", 0.4313, 0.0414, 0.0305], ["N", 0.7657, 0.5192, 0.1371], ["O", 0.5788, 0.2071, 0.0105], ["O", 0.2783, 0.4136, 0.6756], ["Si", 0.2628, 0.8988, 0.7197], ["Si", 0.0343, 0.6081, 0.1641], ["N", 0.5361, 0.4257, 0.2914], ["O", 0.2566, 0.6462, 0.8161], ["O", 0.1314, 0.9595, 0.3819], ["N", 0.1175, 0.4684, 0.8461], ["Si", 0.8026, 0.6204, 0.6288], ["Ta", 0.2884, 0.1821, 0.317], ["O", 0.5555, 0.776, 0.5902], ["O", 0.5782, 0.2028, 0.4628], ["N", 0.6759, 0.6167, 0.9417], ["Ta", 0.7661, 0.6688, 0.2396], ["Ta", 0.6747, 0.9409, 0.1215], ["O", 0.4971, 0.5726, 0.5129], ["Si", 0.1417, 0.7188, 0.564], ["O", 0.6909, 0.9256, 0.5176], ["O", 0.8212, 0.7474, 0.577], ["Si", 0.214, 0.562, 0.3763], ["Si", 0.1793, 0.9475, 0.964], ["O", 0.8665, 0.7621, 0.9422], ["Ta", 0.3964, 0.716, 0.8297], ["N", 0.2484, 0.5312, 0.0475], ["O", 0.6346, 0.9538, 0.9584], ["O", 0.6483, 0.2364, 0.2576], ["O", 0.2698, 0.9028, 0.0585], ["O", 0.4425, 0.8143, 0.9514], ["Si", 0.0565, 0.3943, 0.3521], ["Si", 0.7277, 0.1876, 0.9756], ["O", 0.4024, 0.0927, 0.3793], ["N", 0.162, 0.3046, 0.0266], ["N", 0.0144, 0.4847, 0.0799], ["Si", 0.4691, 0.1308, 0.4991], ["Si", 0.1138, 0.2279, 0.1381], ["O", 0.1942, 0.2515, 0.8098], ["Ta", 0.5446, 0.3181, 0.1638], ["O", 0.5596, 0.4416, 0.0598], ["N", 0.3817, 0.2016, 0.5964], ["N", 0.8916, 0.9297, 0.4348], ["Si", 0.4661, 0.1433, 0.947], ["Si", 0.5881, 0.9085, 0.6077], ["O", 0.3646, 0.2332, 0.9455], ["O", 0.0049, 0.1611, 0.0893], ["Si", 0.4892, 0.7429, 0.2034], ["Si", 0.6903, 0.2377, 0.3924], ["Si", 0.6263, 0.0186, 0.8356], ["Ta", 0.2492, 0.3155, 0.5479], ["O", 0.9243, 0.6503, 0.2385], ["Si", 0.7876, 0.6657, 0.8846], ["N", 0.5122, 0.8777, 0.1527], ["N", 0.4934, 0.0173, 0.5886], ["Si", 0.1277, 0.6071, 0.7954], ["Si", 0.4123, 0.0901, 0.69], ["Si", 0.7876, 0.8361, 0.4784], ["O", 0.8629, 0.2691, 0.2051], ["Si", 0.1643, 0.3699, 0.7479], ["O", 0.0484, 0.9033, 0.9779], ["O", 0.7117, 0.985, 0.276], ["N", 0.7721, 0.0896, 0.0758], ["O", 0.8617, 0.523, 0.5518], ["O", 0.2285, 0.6573, 0.4761], ["N", 0.7953, 0.3127, 0.986], ["N", 0.5932, 0.642, 0.177], ["O", 0.1064, 0.3136, 0.6316], ["O", 0.0516, 0.699, 0.8608], ["N", 0.1636, 0.4384, 0.4355], ["O", 0.7378, 0.3545, 0.445], ["N", 0.3388, 0.5317, 0.299], ["N", 0.3869, 0.2872, 0.2048], ["O", 0.6725, 0.5868, 0.6316], ["O", 0.6439, 0.9277, 0.735], ["Si", 0.278, 0.5929, 0.1685], ["N", 0.4895, 0.6232, 0.7519], ["O", 0.3562, 0.3242, 0.4098], ["Ta", 0.8653, 0.3961, 0.1026], ["Ta", 0.5554, 0.5759, 0.3623], ["O", 0.3638, 0.7034, 0.1556], ["O", 0.1884, 0.1978, 0.4382], ["O", 0.0471, 0.7166, 0.0807], ["O", 0.2108, 0.8852, 0.8449], ["O", 0.7859, 0.1417, 0.4152], ["O", 0.7545, 0.7766, 0.3605], ["O", 0.3839, 0.8339, 0.7214], ["O", 0.19, 0.0839, 0.9526], ["N", 0.7178, 0.5651, 0.3722], ["O", 0.7545, 0.8084, 0.1357], ["O", 0.495, 0.7286, 0.3412], ["Si", 0.4102, 0.9057, 0.05], ["Si", 0.228, 0.2151, 0.9353], ["O", 0.205, 0.1341, 0.189], ["N", 0.1507, 0.6075, 0.2514], ["O", 0.287, 0.0317, 0.7053], ["N", 0.4945, 0.0895, 0.8151], ["Si", 0.141, 0.4513, 0.0025], ["O", 0.1039, 0.3098, 0.2524], ["Si", 0.0298, 0.894, 0.4274], ["Si", 0.8832, 0.1418, 0.1523], ["Si", 0.3943, 0.4007, 0.301], ["Si", 0.004, 0.7727, 0.9651], ["N", 0.9287, 0.4379, 0.3464], ["O", 0.1883, 0.8339, 0.6254], ["O", 0.8399, 0.6314, 0.7632], ["O", 0.9175, 0.0574, 0.255], ["Si", 0.6424, 0.5554, 0.0648], ["O", 0.1011, 0.6265, 0.6594], ["O", 0.0382, 0.7697, 0.4867], ["Si", 0.8227, 0.0279, 0.349], ["Si", 0.5473, 0.6409, 0.6253], ["O", 0.7156, 0.1251, 0.8508]]}, "structure_after_r2scan": {"lattice_angstrom": [[11.974, -0.035, -0.354], [-0.035, 11.691, -0.216], [-0.354, -0.216, 11.692]], "sites_fractional": [["Si", 0.8223, 0.4718, 0.4288], ["O", 0.4298, 0.0409, 0.0287], ["N", 0.763, 0.5144, 0.1458], ["O", 0.5748, 0.2052, 0.0131], ["O", 0.2815, 0.4056, 0.6878], ["Si", 0.2571, 0.901, 0.7118], ["Si", 0.0356, 0.6133, 0.1622], ["N", 0.5358, 0.4348, 0.29], ["O", 0.2573, 0.6357, 0.8072], ["O", 0.123, 0.9454, 0.3802], ["N", 0.1125, 0.4629, 0.839], ["Si", 0.806, 0.6242, 0.6329], ["Ta", 0.2977, 0.1866, 0.3117], ["O", 0.5512, 0.7774, 0.5839], ["O", 0.5846, 0.206, 0.4691], ["N", 0.685, 0.6068, 0.9446], ["Ta", 0.771, 0.6728, 0.2379], ["Ta", 0.6729, 0.941, 0.1242], ["O", 0.5024, 0.5694, 0.5076], ["Si", 0.1309, 0.7142, 0.562], ["O", 0.6931, 0.9251, 0.5233], ["O", 0.8268, 0.7524, 0.5863], ["Si", 0.2166, 0.5655, 0.378], ["Si", 0.1835, 0.9461, 0.9617], ["O", 0.8746, 0.7563, 0.9483], ["Ta", 0.3917, 0.7159, 0.8161], ["N", 0.2393, 0.5286, 0.0496], ["O", 0.6264, 0.9518, 0.9596], ["O", 0.6411, 0.2351, 0.2606], ["O", 0.2744, 0.9014, 0.0587], ["O", 0.4381, 0.8133, 0.9448], ["Si", 0.0566, 0.3977, 0.3526], ["Si", 0.7204, 0.1857, 0.9837], ["O", 0.4098, 0.0941, 0.3728], ["N", 0.1522, 0.3019, 0.024], ["N", 0.0084, 0.487, 0.0761], ["Si", 0.4763, 0.1338, 0.4985], ["Si", 0.1076, 0.2276, 0.1349], ["O", 0.187, 0.2438, 0.8068], ["Ta", 0.5401, 0.3197, 0.1641], ["O", 0.5586, 0.4376, 0.0575], ["N", 0.388, 0.2031, 0.5924], ["N", 0.8932, 0.9339, 0.4466], ["Si", 0.46, 0.1416, 0.946], ["Si", 0.5892, 0.9094, 0.6042], ["O", 0.3591, 0.2311, 0.9472], ["O", 0.9951, 0.1585, 0.0931], ["Si", 0.4932, 0.7424, 0.2012], ["Si", 0.6909, 0.2384, 0.3966], ["Si", 0.6192, 0.0165, 0.8385], ["Ta", 0.2571, 0.3193, 0.5455], ["O", 0.9262, 0.6583, 0.2301], ["Si", 0.7927, 0.657, 0.8908], ["N", 0.5137, 0.8771, 0.1519], ["N", 0.4964, 0.0184, 0.5843], ["Si", 0.1266, 0.601, 0.7913], ["Si", 0.4122, 0.0887, 0.6823], ["Si", 0.7919, 0.8401, 0.4867], ["O", 0.861, 0.2687, 0.2162], ["Si", 0.1642, 0.3623, 0.744], ["O", 0.0557, 0.9015, 0.9703], ["O", 0.7134, 0.9855, 0.2813], ["N", 0.7667, 0.0883, 0.0826], ["O", 0.8639, 0.5255, 0.5573], ["O", 0.2273, 0.661, 0.4841], ["N", 0.7889, 0.3114, 0.998], ["N", 0.5978, 0.6436, 0.1741], ["O", 0.1141, 0.3091, 0.617], ["O", 0.058, 0.6952, 0.8607], ["N", 0.1686, 0.4417, 0.4349], ["O", 0.7427, 0.3595, 0.4426], ["N", 0.3356, 0.5348, 0.3025], ["N", 0.3868, 0.2909, 0.2048], ["O", 0.6761, 0.5984, 0.6313], ["O", 0.6402, 0.9251, 0.7371], ["Si", 0.2751, 0.5949, 0.1719], ["N", 0.4916, 0.6277, 0.7461], ["O", 0.3629, 0.3328, 0.4117], ["Ta", 0.8656, 0.3958, 0.1151], ["Ta", 0.5684, 0.5842, 0.3649], ["O", 0.3672, 0.6992, 0.1558], ["O", 0.2004, 0.1994, 0.4298], ["O", 0.0569, 0.7205, 0.0827], ["O", 0.2197, 0.8903, 0.8405], ["O", 0.7877, 0.1456, 0.4229], ["O", 0.7577, 0.7791, 0.3636], ["O", 0.371, 0.8273, 0.7048], ["O", 0.1877, 0.0831, 0.955], ["N", 0.7273, 0.5703, 0.3724], ["O", 0.7538, 0.81, 0.1348], ["O", 0.5059, 0.734, 0.3402], ["Si", 0.4111, 0.9048, 0.0475], ["Si", 0.223, 0.214, 0.9354], ["O", 0.2017, 0.1376, 0.1861], ["N", 0.1519, 0.6128, 0.2535], ["O", 0.2879, 0.0316, 0.691], ["N", 0.4889, 0.0857, 0.8146], ["Si", 0.1309, 0.4497, 0.0002], ["O", 0.0948, 0.3152, 0.2472], ["Si", 0.0244, 0.8856, 0.4282], ["Si", 0.8811, 0.1411, 0.161], ["Si", 0.3979, 0.4077, 0.3037], ["Si", 0.011, 0.7701, 0.9644], ["N", 0.9312, 0.4458, 0.3471], ["O", 0.1661, 0.837, 0.6252], ["O", 0.8437, 0.6246, 0.7698], ["O", 0.9166, 0.0582, 0.2647], ["Si", 0.6438, 0.5496, 0.0644], ["O", 0.0936, 0.6224, 0.6545], ["O", 0.0276, 0.7559, 0.4757], ["Si", 0.8261, 0.0307, 0.3568], ["Si", 0.5496, 0.6441, 0.6232], ["O", 0.7082, 0.123, 0.8564]]}, "run_times": ["r²SCAN and HSE06 on the channel's crystal in our DFT code (4 atoms): 11 s on 16 vCPUs (Intel Xeon).", "melt, quench and vibrations of the glass with PET-MAD, 6 runs (113 atoms): 2,374 to 2,473 s each on 4 vCPUs (AMD EPYC).", "r²SCAN relaxation of the glass in our DFT code, 6 runs (113 atoms): 120 to 765 s each on 16 vCPUs (AMD EPYC, Intel Xeon).", "levels of the glass in our DFT code, once with HSE06 and twice with dielectric-dependent PBE0, 6 runs (113 atoms): 198 to 462 s each on 16 vCPUs (AMD EPYC, Intel Xeon).", "melt and quench of the insulator on the channel with PET-MAD, 10 runs (303 atoms): 1,534 to 1,923 s each on 16 vCPUs (AMD EPYC, Intel Xeon).", "r²SCAN relaxation of the stack in our DFT code, 10 runs (393 atoms): 356 to 1,031 s each on 16 vCPUs (AMD EPYC, Intel Xeon)."]}